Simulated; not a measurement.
{"formula": "Dy2TiO5", "space_group": "Pnma", "property": "large polarons", "method": {"name": "r²SCAN, by Fröhlich's model and Feynman's solution of it, from the band masses, the Born charges and the vibrations at Γ", "program": "our DFT code", "known_error": "In our tests on six simple semiconductors and halides, the electrons' coupling lay within 20% of the value that follows from measurements in five (listed by Devreese, arXiv:cond-mat/0004497) and was half of it in CuCl (whose measured phonon we took from memory), and holes, edges of d or f bands and compounds of Pb, Bi or Po weren't tested; none of those tests used our PAW files with 4f in the core."}, "notes": ["With 4f held in the core, the band edges are those of the other electrons, and the real crystal may have a 4f level between them.", "Masses are in electron masses, at the polar phonons' energy from each band edge, and α is the Fröhlich coupling. The model leaves out short-range forces, which can trap a carrier whatever its α.", "Here k is in the reciprocal vectors of the cell that is given.", "The remaining notes are on the crystal's structure and ground state.", "Dy is calculated as trivalent, with its 4f electrons held in the core, so their moment and levels are left out. Its PAW file is pslibrary's, regenerated with an added f projector that was set by agreement with VASP.", "The gap in r²SCAN is usually too narrow, but the 4f levels that are left out, above all Pr's and Tb's, can really lie inside a wide gap, and make the real one narrower still."], "caution": "The crystal's structure or ground state is in some doubt; see the notes after the results.", "structure": {"cell": {"a": 10.326, "b": 3.681, "c": 11.233}, "sites": [["Dy", "4c", 0.1159, 0.25, 0.2237], ["Dy", "4c", 0.1364, 0.25, 0.5559], ["Ti", "4c", 0.1734, 0.25, 0.8809], ["O", "4c", 0.006, 0.25, 0.846], ["O", "4c", 0.2242, 0.25, 0.043], ["O", "4c", 0.2557, 0.25, 0.7297], ["O", "4c", 0.264, 0.25, 0.3836], ["O", "4c", 0.4937, 0.25, 0.105]], "relaxed_in": "r²SCAN", "starting_structure": "a calculated one from the Materials Project"}, "values": {"electron_frohlich_coupling": null, "electron_polaron_binding_meV": null, "electron_polaron_mass_m_e": null, "hole_frohlich_coupling": 4.03, "hole_polaron_binding_meV": 307, "hole_polaron_mass_m_e": null, "mean_longitudinal_polar_phonon_meV": 73}, "ground_state": {"method": "r²SCAN", "program": "our DFT code", "energy_above_hull_meV_per_atom": 0, "magnetic_order_without_4f_moments": "none"}, "notes_on_the_results": {"notes": ["ε∞ is 4.17 and ε₀ is 14.7, and 1/ε∞ − 1/ε₀, as a mean over directions, is 0.172. The longitudinal polar modes that screen most lie between 45 and 106 meV.", "Electrons, at Γ: by our interpolation, one of their bands is flat, or curves the other way, in some direction, so no mass is given, and the model isn't applied.", "Holes, at a point near k = (0.37, 0.36, 0): the conductivity mass is 2.2, and α uses ⟨√m⟩² = 2.8, over 2 bands. Summed over the polar modes, α is 4.03, and with a mean phonon of 72 meV the length √(ħ/2mω) is 4.3 Å. The polaron is bound by 307 meV, and its mass is 10. With the band's anisotropy, the coupling adds to the polaron's mass, to first order, as α = 5.65 would in a round band. The bands' mixing, which is left out, would make the polaron heavier. By direction and band, the masses run from about 1.2 to 210 or more, so one mass stands for them only roughly. The polaron's mass counts as no value, since at so strong a coupling it rises steeply with any error in α, and the carrier may trap itself. Another valley at Γ, 0.11 eV further from the gap, is left out.", "Each band within 0.12 eV of an edge is calculated out to 0.4 Å⁻¹ from it, and interpolated smoothly between the calculated directions. The conductivity mass is from the carriers' mean squared speed in those bands, by Boltzmann's weights. Their kT is set to two fifths of the phonons' energy, so that a parabolic band's current would be carried at that energy.", "For the coupling and the range of masses, a band is taken as a parabola in each direction, which understates α and the polaron's mass where it flattens further out. Where it doesn't reach the phonons' energy, the parabola is fitted where it comes nearest to that, and is rough. In the coupling, a split-off band counts by its Boltzmann factor at 300 K, or is left out if it's over 0.04 eV away and flat in some direction. A polaron's mass is the conductivity mass times the factor that Feynman's whole solution gives for the ellipsoid that best fits its band.", "The remaining notes are on the crystal's structure and ground state.", "Learned potentials relaxed some other structures of this formula and put them higher, and DFT didn't calculate them, so one may still be lower."]}, "run_times": {"this_property": ["Our DFT code, r²SCAN DFPT Γ-point phonons, permittivity and Born charges with their ground state (32 atoms, 24 k-points, 128-point k-mesh for the field's response in a reduced basis): 18 min on 16 vCPUs (AMD EPYC).", "Our DFT code, r²SCAN single point with band energies, 2 runs (32 atoms, 24 k-points): 16 s (bands at 56 k-points) and 37 s (bands at 197 k-points) on 16 vCPUs (AMD EPYC).", "Our DFT code, r²SCAN single point with band energies, 3 runs (32 atoms, 24 k-points): from 20 s (bands at 1 k-point) to 23 s (bands at 4 k-points) on 4 vCPUs (AMD EPYC), summing to 64 s.", "Our DFT code, r²SCAN single point with band energies (32 atoms, 24 k-points, bands at 366 k-points): 1.7 min on 16 vCPUs (Intel Xeon).", "Together these used 5.6 vCPU-hours."]}}